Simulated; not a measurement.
{"fragment": "SiHN(C(CH3)(NCH(CH3)2))(CH(CH3)2)", "formula": "SiC8H18N2", "face": "δ-Ni₂Si(100)", "about": "Part of a network of reactions for the thermal atomic layer deposition of Ni2Si on itself. The slab was cut from the crystal at rev-vdW-DF2's lattice (a = 5.016, b = 3.715, c = 7.040 Å), and is 6.9 Å thick, with its lowest 44% of atoms held and Ni outermost. In rev-vdW-DF2 it had the lowest surface energy, by only 1 to 3%, of 57 endings of 9 low-index faces that aren't polar, each in its smallest cell, at chemical potentials midway between those of the film's equilibria with its two neighbouring solids. In rev-vdW-DF2's tests of this slab with Cl, CO and an adatom, a finer k-mesh than the energies' moved an energy of adsorption by up to 0.007 eV (0.5%), a wider cell (where the site was the same) by 0.009 eV (0.7%), and more held layers by 0.07 eV (5.0%), where the percentages are of those energies' mean size. The film is taken to be this form of the crystal, though it may grow in another, or be amorphous.", "method": "Plane-wave PAW DFT. rev-vdW-DF2 made the structures and vibrations, from starts that learned potentials proposed, and r²SCAN+rVV10, optB88-vdW and RPBE are single points on those structures. optB88-vdW is close kin to rev-vdW-DF2, so their agreement shows little, and RPBE has no dispersion, so it binds large fragments too weakly. A star marks what is adsorbed. Each fragment is alone in its cell on a clean face, where a film that grows is crowded and rough. Energies are electronic, with no zero-point energy unless they say so. The slab is Ni72Si36, with its lowest 48 atoms held, in a cell of 1.57 nm² by 25 Å, with a dipole correction. Its k-mesh is 2×2 shifted for structures and 2×2 shifted for energies, which are extrapolated from a Gaussian smearing of 0.2 eV. Each energy had a search for lower electronic states. rev-vdW-DF2's also tested for a magnet, and the other methods have spin only where it found one. Free molecules and solids were relaxed in rev-vdW-DF2 too, in cells and meshes of their own, and each method has one cutoff for them and the slab. Atoms count as bonded within 1.22 times the sum of their covalent radii plus 0.1 Å, and hollows of different stacking aren't told apart. Wavenumbers are with the slab held still, so by the reduced mass the stretch of a bond to one of its atoms is too low, by up to about half where that atom is much the lighter.", "search": "The learned potential PET-MAD relaxed 112 starts, which were made by docking it at random sites. It then tried 96 changes to the lowest. Another learned potential relaxed 144 more starts. DFT relaxed 4 of the proposed structures.", "known_errors": ["Against 9 binding energies of H, O and small molecules on Ru, Rh and Ir, derived from measurements, the mean absolute error was 0.33 eV (29% of the mean size) in rev-vdW-DF2, 0.49 (43%) in r²SCAN+rVV10, 0.33 (29%) in optB88-vdW and 0.29 (25%) in RPBE. In rev-vdW-DF2, all of them were too strong. RPBE's error is mostly that of NH₃ and two alkanes, which it binds too weakly or not at all. In rev-vdW-DF2, 7 differences between them of over 0.2 eV (0.61 on average) were 25% off, and 100% had the right sign. So rev-vdW-DF2 missed our pass mark (0.2 eV and 25%, with differences under 50% off and 85% right in sign). Trends between faces are barely tested. No measured case had a halogen, a precursor or a large ligand, or was on Mo or a compound.", "A random 75 early fragments were searched again, about three times as hard and from another seed. In rev-vdW-DF2 that found a state over 0.1 eV lower (3% of a mean formation energy) in 6 of them, by at most 0.8 eV. The larger ones among them had had about 50 to 65 starts on PET-MAD, where later ones have 112."], "first_starts_that_became_something_else_on_PET-MAD": {"[CH3][CH]([CH3])[N]1[SiH]2[N]([CH]([CH3])[CH3])[C]12[CH3]*": 11, "SiN(C(CH3)(NCH(CH3)2))(CH(CH3)2)* + H*": 9, "iPr-amd* + SiH*": 3, "[CH3][CH]([CH3])[N]1[Si]2[N]([CH]([CH3])[CH3])[C]12[CH3]* + H*": 3, "others": 2}, "formation_energy_eV": {"reaction": "8 CH4(g) + 2 NH3(g) + SiH4(g) → SiHN(C(CH3)(NCH(CH3)2))(CH(CH3)2)* + 12 H2(g)", "rev-vdW-DF2": 3.93, "r²SCAN+rVV10": 4.36, "optB88-vdW": 4.01, "RPBE": 7.6, "range": "3.67 eV, 74% of their mean size (0.43 eV without RPBE)", "signs": "agree"}, "in_rev-vdW-DF2": {"bonded": "N to 1 Ni; H to 1 Ni (×2); Si to 3 Ni and 2 Si", "bonds_to_the_slab_Å": {"N6–Ni(s)": [1.98], "H15–Ni(s)": [1.79], "Si18–Ni(s)": [2.15, 2.21, 2.31], "Si18–Si(s)": [2.74, 2.89], "H19–Ni(s)": [1.59]}, "own_bonds_Å": {"C1–C5": 1.51, "C5–N6": 1.32, "N6–C7": 1.49, "C7–C9": 1.53, "C7–C13": 1.53, "C5–N17": 1.37, "N17–Si18": 1.79, "Si18–H19": 1.71, "N17–C20": 1.49, "C20–C22": 1.53, "C20–C26": 1.53}, "bader_charge_e": 0.38, "bader_charges_e": {"C1": 0.02, "C5": 0.98, "N6": -1.08, "C7": 0.35, "C9": 0.02, "C13": -0.03, "N17": -1.42, "Si18": 1.48, "C20": 0.34, "C22": 0.02, "C26": 0.01}, "work_function_eV": {"clean": 4.96, "with_it": 3.62}, "d_band_centre_of_the_bonded_atoms_when_clean_eV": -1.48, "largest_move_of_a_slab_atom_Å": 0.31, "wavenumbers_cm-1": "54 59 70 79 100 111 143 149 163 167 207 217 224 229 248 258 283 320 344 362 395 411 440 464 471 478 517 547 576 656 810 858 868 890 905 916 932 940 978 1000 1009 1036 1066 1116 1122 1137 1161 1165 1278 1295 1299 1334 1343 1349 1355 1356 1366 1374 1399 1417 1421 1424 1427 1433 1441 1447 1458 1492 1503 1596 2578 2916 2930 2946 2947 2949 2963 2970 2986 2997 3006 3012 3015 3022 3026 3029 3067", "poses_and_their_eV_above_it_on_the_structures_mesh": [["N to 1 Ni; H to 1 Ni (×2); Si to 3 Ni and 2 Si", 0.0], ["N to 1 Ni; Si to 3 Ni and 1 Si; H to 1 Ni", 0.02], ["N to 1 Ni; H to 1 Ni (×2); Si to 3 Ni and 2 Si", 0.02], ["N to 1 Ni; H to 1 Ni; Si to 3 Ni and 1 Si", 0.14]], "structure_Å": "C1 0.00 0.00 4.10; H2 0.95 -0.54 4.09; H3 -0.80 -0.75 4.11; H4 -0.07 0.58 5.03; C5 -0.13 0.86 2.87; N6 0.91 1.25 2.15; C7 2.22 1.29 2.85; H8 2.01 1.15 3.92; C9 2.85 2.67 2.74; H10 3.77 2.72 3.34; H11 2.15 3.45 3.10; H12 3.11 2.91 1.70; C13 3.19 0.17 2.45; H14 2.66 -0.76 2.18; H15 3.88 0.54 1.64; H16 3.88 -0.06 3.28; N17 -1.39 1.24 2.47; Si18 -1.35 2.22 0.97; H19 -1.99 3.69 1.57; C20 -2.60 0.87 3.26; H21 -2.26 0.73 4.30; C22 -3.63 1.99 3.28; H23 -4.45 1.70 3.96; H24 -4.07 2.17 2.29; H25 -3.21 2.94 3.64; C26 -3.20 -0.43 2.74; H27 -3.62 -0.29 1.74; H28 -2.46 -1.24 2.67; H29 -4.01 -0.77 3.40; Ni(s) 0.67 1.71 0.24; Ni(s) 3.79 -0.21 0.01; Ni(s) -1.41 1.87 -1.31; Si(s) -0.18 3.85 -0.90; Si(s) -3.69 1.86 -0.68; Ni(s) -2.53 3.78 0.08"}, "run_times": ["a search for a fragment's poses with the learned potential PET-MAD (137 atoms): 1,745 s on 16 vCPUs (AMD EPYC).", "relaxations with a learned potential, and not DFT (137 atoms): 25 s on one shared H100.", "rev-vdW-DF2 relaxation of a slab, 5 runs (108 to 137 atoms): 70 to 1,540 s each on 16 vCPUs (AMD EPYC, Intel Xeon).", "rev-vdW-DF2 single point on a slab, with a search for lower electronic states, 4 runs (108 to 137 atoms): 65 to 739 s each on 16 vCPUs (AMD EPYC).", "r²SCAN+rVV10 single point on a slab, with a search for lower electronic states, 2 runs (108 to 137 atoms): 272 to 350 s each on 16 vCPUs (AMD EPYC, Intel Xeon).", "optB88-vdW single point on a slab, with a search for lower electronic states, 2 runs (108 to 137 atoms): 68 to 76 s each on 16 vCPUs (AMD EPYC).", "RPBE single point on a slab, with a search for lower electronic states, 2 runs (108 to 137 atoms): 66 to 70 s each on 16 vCPUs (AMD EPYC, Intel Xeon).", "rev-vdW-DF2 force constants of an adsorbate by finite differences in the DFT code, 5 runs (137 atoms): 848 to 3,505 s each on 16 vCPUs (AMD EPYC, Intel Xeon)."]}